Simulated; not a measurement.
{"formula": "CaTeO3", "space_group": "P2_1", "property": "electric field gradients and quadrupole couplings", "method": {"name": "r²SCAN", "program": "dft", "known_error": "In our tests on 74 crystals, 83 quadrupole couplings of various elements lay typically 10% from the measured ones, and within 25% four times in five, though small ones can be far off."}, "notes": ["The gradients are for atoms at rest. Vzz is the tensor's principal value of largest size. A coupling is the size of eQVzz/h, for the isotope's tabulated quadrupole moment Q (Stone, IAEA, INDC(NDS)-0833, 2021). A site's number counts its element's sites in the structure's order.", "Spin–orbit coupling is left out, which can move the gradients at and beside Te. In our tests it moved some heavy elements' by next to nothing, and Bi's in Bi₂Se₃ by over half.", "The remaining notes are on the crystal's structure and ground state.", "A real form can lie above another if it is made at high pressure or temperature. DFT can also misrank two forms, as r²SCAN puts rutile above anatase, and hcp Co above bcc.", "The gap in r²SCAN is typically 20 to 30% too narrow, by our tests."], "caution": "Some of these results are doubtful; see the notes after them.", "structure": {"cell": {"a": 8.517, "b": 5.684, "c": 11.34, "beta": 110.09}, "sites": [["Ca", "2a", 0.0021, 0, 0.132], ["Ca", "2a", 0.0216, 0.9279, 0.6171], ["Ca", "2a", 0.297, 0.9829, 0.9474], ["Te", "2a", 0.2542, 0.4926, 0.1704], ["Te", "2a", 0.3069, 0.9059, 0.4728], ["Te", "2a", 0.3304, 0.4217, 0.7529], ["O", "2a", 0.0749, 0.395, 0.217], ["O", "2a", 0.1527, 0.2334, 0.7575], ["O", "2a", 0.1531, 0.726, 0.0513], ["O", "2a", 0.1719, 0.1454, 0.4952], ["O", "2a", 0.1821, 0.6733, 0.5157], ["O", "2a", 0.2061, 0.2572, 0.0474], ["O", "2a", 0.2372, 0.6952, 0.7944], ["O", "2a", 0.2397, 0.8764, 0.2997], ["O", "2a", 0.4701, 0.3127, 0.9104]], "relaxed_in": "r²SCAN", "starting_structure": "a calculated one from the Materials Project"}, "values": {"sites": {"Ca1": {"Vzz_1e21_V_per_m2": 2.0, "asymmetry": 0.85, "isotope": "43Ca", "quadrupole_coupling_size_MHz": 1.97, "highest_NQR_line_MHz": 0.39}, "Ca2": {"Vzz_1e21_V_per_m2": 1.35, "asymmetry": 0.81, "isotope": "43Ca", "quadrupole_coupling_size_MHz": 1.33, "highest_NQR_line_MHz": 0.265}, "Ca3": {"Vzz_1e21_V_per_m2": 3.34, "asymmetry": 0.85, "isotope": "43Ca", "quadrupole_coupling_size_MHz": 3.29, "highest_NQR_line_MHz": 0.65}, "Te1": {"Vzz_1e21_V_per_m2": -46.4, "asymmetry": 0.2}, "Te2": {"Vzz_1e21_V_per_m2": -42.2, "asymmetry": 0.09}, "Te3": {"Vzz_1e21_V_per_m2": -45.6, "asymmetry": 0.03}, "O1": {"Vzz_1e21_V_per_m2": 11.1, "asymmetry": 0.17, "Vzz_axis": "towards a neighbouring Te", "isotope": "17O", "quadrupole_coupling_size_MHz": 6.89, "highest_NQR_line_MHz": 2.05}, "O2": {"Vzz_1e21_V_per_m2": 10.6, "asymmetry": 0.16, "Vzz_axis": "towards a neighbouring Te", "isotope": "17O", "quadrupole_coupling_size_MHz": 6.55, "highest_NQR_line_MHz": 1.95}, "O3": {"Vzz_1e21_V_per_m2": 11.3, "asymmetry": 0.16, "Vzz_axis": "towards a neighbouring Te", "isotope": "17O", "quadrupole_coupling_size_MHz": 7.03, "highest_NQR_line_MHz": 2.1}, "O4": {"Vzz_1e21_V_per_m2": 10.6, "asymmetry": 0.2, "Vzz_axis": "towards a neighbouring Te", "isotope": "17O", "quadrupole_coupling_size_MHz": 6.58, "highest_NQR_line_MHz": 1.96}, "O5": {"Vzz_1e21_V_per_m2": 10.8, "asymmetry": 0.16, "Vzz_axis": "towards a neighbouring Te", "isotope": "17O", "quadrupole_coupling_size_MHz": 6.67, "highest_NQR_line_MHz": 1.99}, "O6": {"Vzz_1e21_V_per_m2": 9.7, "asymmetry": 0.2, "Vzz_axis": "towards a neighbouring Te", "isotope": "17O", "quadrupole_coupling_size_MHz": 6.0, "highest_NQR_line_MHz": 1.79}, "O7": {"Vzz_1e21_V_per_m2": 10.0, "asymmetry": 0.18, "Vzz_axis": "towards a neighbouring Te", "isotope": "17O", "quadrupole_coupling_size_MHz": 6.19, "highest_NQR_line_MHz": 1.85}, "O8": {"Vzz_1e21_V_per_m2": 10.5, "asymmetry": 0.36, "Vzz_axis": "towards a neighbouring Te", "isotope": "17O", "quadrupole_coupling_size_MHz": 6.52, "highest_NQR_line_MHz": 1.91}, "O9": {"Vzz_1e21_V_per_m2": 9.52, "asymmetry": 0.4, "Vzz_axis": "towards a neighbouring Te", "isotope": "17O", "quadrupole_coupling_size_MHz": 5.89, "highest_NQR_line_MHz": 1.72}}}, "ground_state": {"method": "r²SCAN", "program": "dft", "energy_above_hull_meV_per_atom": 16, "magnetic_order": "none"}, "notes_on_the_results": {"notes": ["By Löwdin's projections, O1's p orbital along the axis of Vzz holds 1.47 electrons, and the two across it 1.79 each on average; O3's p orbital along the axis of Vzz holds 1.47 electrons, and the two across it 1.79 each on average; O5's p orbital along the axis of Vzz holds 1.47 electrons, and the two across it 1.79 each on average. These counts move charge from anions to cations, so they compare only between sites with like neighbours, and to about 0.03 electron. In our tests such counts followed large changes of a gradient, but not always those of about 10%.", "Where the asymmetry is near 1, Vzz's sign and axis say little.", "The remaining notes are on the crystal's structure and ground state.", "The crystal lies 16 meV per atom above another structure of this formula, in space group P4_3."]}, "run_times": {"this_property": ["r²SCAN single point with electric field gradients (30 atoms, 96 k-points): 35 s on 16 vCPUs (AMD EPYC).", "r²SCAN single point (30 atoms, 96 k-points): 37 s on 16 vCPUs (AMD EPYC).", "Together these used 19 vCPU-minutes."]}}